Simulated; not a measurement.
{"fragment": "SiH2Cl", "formula": "SiH2Cl", "covered_by": "acac*, 3 in the cell, or 1.9 a nm²", "abbreviations": {"acac": "acetylacetonate, C5H7O2"}, "face": "NiSi(111)", "about": "Part of a network of reactions for the thermal atomic layer deposition of NiSi on itself. The slab was cut from the crystal at rev-vdW-DF2's lattice (a = 5.156, b = 3.364, c = 5.600 Å), and is 8.2 Å thick, with its lowest 57% of atoms held and Ni and Si outermost. In rev-vdW-DF2 it had the lowest surface energy, by only 1 to 3%, of 39 endings of 9 low-index faces that aren't polar, each in its smallest cell, at chemical potentials midway between those of the film's equilibria with its two neighbouring solids. In rev-vdW-DF2's tests of this slab with Cl, CO and an adatom, a finer k-mesh than the energies' moved an energy of adsorption by up to 0.01 eV (0.8%), a wider cell (where the site was the same) by 0.009 eV (0.7%), and more held layers by 0.03 eV (2.3%), where the percentages are of those energies' mean size.", "method": "Plane-wave PAW DFT in our DFT code. rev-vdW-DF2 made the structures and vibrations, from starts that learned potentials proposed, and r²SCAN+rVV10, optB88-vdW and RPBE are single points on those structures. optB88-vdW is close kin to rev-vdW-DF2, so their agreement shows little. RPBE has no dispersion, so it binds large fragments too weakly, to the slab and to each other. A star marks what is adsorbed. Energies are electronic, with no zero-point energy unless they say so. PET-MAD ran with D3 dispersion. The slab is Ni56Si64, with its lowest 68 atoms held, in a cell of 1.54 nm² by 25 Å, with a dipole correction. Its k-mesh is 2×2 shifted for structures and 3×3 shifted for energies, which are extrapolated from a Gaussian smearing of 0.2 eV. Each energy had a search for lower electronic states. rev-vdW-DF2's also tested for a magnet, and the other methods have spin only where it found one. In a bond or a structure the slab's atoms are marked (s) and the layer's (l), and z is from the slab's highest atom under the layer alone. Atoms count as bonded within 1.22 times the sum of their covalent radii plus 0.1 Å, and hollows of different stacking aren't told apart. Wavenumbers are with the slab held still, so by the reduced mass the stretch of a bond to one of its atoms is too low, by up to about half where that atom is much the lighter. The layer is held still too, so the stretch of a heavy atom's bond to one of its light atoms can be several times too low. The layer's copies are spectators, and whatever the equation names is added to them. Every structure has that same count, which stay whole on the slab but are arranged anew, and its energy is taken against the layer alone, as its own search arranged it, which needn't be the lowest way. What is added can squeeze the spectators into the rest of a small cell, which can cost more than on a wide face at this coverage. Only a metal atom that is added, bare or in a complex, may bond to spectators, and not if one of its ligands is their like. Any other bond to one counts as another species, and so as another step. Whether such a layer would form, or last at a process's temperature, isn't tested here.", "the_layer_alone_in_rev-vdW-DF2": {"copies_by_their_bonds": {"C to 1 Ni; C to 1 Si; O to 1 Si (×2)": 2, "C to 1 Si (×2); O to 1 Ni; O to 1 Si": 1}}, "known_errors": ["Against 9 binding energies of H, O and small molecules on Ru, Rh and Ir, derived from measurements, the mean absolute error was 0.33 eV (29% of the mean size) in rev-vdW-DF2, 0.49 (43%) in r²SCAN+rVV10, 0.33 (29%) in optB88-vdW and 0.29 (25%) in RPBE. In rev-vdW-DF2, all of them were too strong. RPBE's error is mostly that of NH₃ and two alkanes, which it binds too weakly or not at all. In rev-vdW-DF2, 7 differences between them of over 0.2 eV (0.61 on average) were 25% off, and 100% had the right sign. So rev-vdW-DF2 missed our pass mark (0.2 eV and 25%, with differences under 50% off and 85% right in sign). Trends between faces are barely tested. No measured case had a halogen, a precursor or a large ligand, or was on Mo or a compound.", "That check is of clean faces. Among spectators only two values were checked, water's binding among O on Ru and CO's barrier to burning among O on Rh (with 0.44 of a layer, against the measured 0.5), and the mean absolute error was 0.18 eV (20% of the mean size) in rev-vdW-DF2, 0.33 (37%) in r²SCAN+rVV10, 0.18 (21%) in optB88-vdW and 0.27 (30%) in RPBE. These are too few for a pass.", "A lower arrangement may exist. A fragment that is no step's reactant has seldom had such a start.", "Of 161 random states and tops on covered faces, a search twice as long from another seed found one lower by over 0.1 eV for 29 (18%), by 1.12 eV at most, and only a higher one for 25. It found one for 1 of the 2 that had none.", "In 14 random cases with no spin in the narrower cells, VASP's r²SCAN+rVV10 gave the saddles' heights over their two ends within 0.008 eV of this program's on average (1.0% of their mean size), and 0.04 eV at worst."], "search": "The learned potential PET-MAD relaxed 64 starts, and then 32 changes to the lowest. Some were set aside, as it bonded to a spectator (4 starts); it broke up (1 start). Another learned potential relaxed the lowest again. DFT relaxed 3 of the proposed structures.", "reaction": "SiH4(g) + HCl(g) → SiH2Cl* + 1.5 H2(g)", "its_energy_eV": {"covered": {"rev-vdW-DF2": -1.56, "r²SCAN+rVV10": -1.75, "optB88-vdW": -1.57, "RPBE": -0.75, "range": "1.00 eV, 71% of their mean size (0.19 eV without RPBE)", "signs": "agree"}, "clean": {"rev-vdW-DF2": -1.77, "r²SCAN+rVV10": -1.88, "optB88-vdW": -1.83, "RPBE": -1.18}}, "rise_from_the_clean_face_eV": {"rev-vdW-DF2": 0.21, "r²SCAN+rVV10": 0.13, "optB88-vdW": 0.25, "RPBE": 0.43, "range": "0.30 eV, 118% of their mean size (0.12 eV without RPBE)", "signs": "agree"}, "in_rev-vdW-DF2": {"bonded": "Si to 1 Ni and 1 Si; H to 1 Ni", "bonded_on_the_clean_face": "Si to 1 Si", "bonds_to_the_slab_Å": {"Si1–Si(s)": [2.28], "Si1–Ni(s)": [2.54], "H2–Ni(s)": [1.68]}, "own_bonds_Å": {"Si1–H2": 1.59, "Si1–H3": 1.49, "Si1–Cl4": 2.09}, "bader_charge_e": -0.31, "bader_charges_e": {"Si1": 1.62, "H2": -0.55, "H3": -0.62, "Cl4": -0.75}, "work_function_eV": {"the_layer_alone": 3.85, "with_it": 3.9}, "wavenumbers_cm-1": "50 59 121 185 303 479 503 647 750 1240 1582 2134", "to_the_nearest_spectators_Å": ["Si1–H(l) 3.03", "Si1–H(l) 3.03", "Si1–H(l) 3.26"], "structure_Å": "Si1 0.00 0.00 2.01; H2 -0.74 -1.35 1.58; H3 0.97 -0.50 3.03; Cl4 -1.47 1.04 3.07; Ni(s) -0.57 -1.30 -0.10; Si(s) 0.78 0.67 -0.03; H(l) 0.39 -2.90 2.81; H(l) 1.80 2.37 2.60; H(l) 2.61 -1.94 2.11"}, "notes": ["Some of the clean face's values are from a cell of another width."], "run_times": ["a search for a fragment's layers with the learned potential PET-MAD (190 atoms): 1,984 s on 16 vCPUs (AMD EPYC).", "anneals by molecular dynamics, and relaxations with a learned potential, and not DFT (162 atoms): 159 s on one shared H100.", "relaxations with a learned potential, and not DFT, 2 runs (162 to 166 atoms): 2 s each on one shared H100.", "rev-vdW-DF2 relaxation of a slab in our DFT code, 7 runs (162 to 166 atoms): 160 to 664 s each on 16 vCPUs (AMD EPYC, Intel Xeon).", "rev-vdW-DF2 single point on a slab in our DFT code, with a search for lower electronic states, 4 runs (162 to 166 atoms): 59 to 921 s each on 16 vCPUs (AMD EPYC).", "a search for a fragment's poses with the learned potential PET-MAD (124 atoms): 229 s on 16 vCPUs (Intel Xeon).", "a search for a fragment's poses among spectators with the learned potential PET-MAD (166 atoms): 768 s on 16 vCPUs (Intel Xeon).", "r²SCAN+rVV10 single point on a slab in our DFT code, with a search for lower electronic states, 2 runs (162 to 166 atoms): 304 to 350 s each on 16 vCPUs (AMD EPYC).", "optB88-vdW single point on a slab in our DFT code, with a search for lower electronic states, 2 runs (162 to 166 atoms): 77 to 148 s each on 16 vCPUs (AMD EPYC, Intel Xeon).", "RPBE single point on a slab in our DFT code, with a search for lower electronic states, 2 runs (162 to 166 atoms): 61 to 120 s each on 16 vCPUs (AMD EPYC).", "rev-vdW-DF2 force constants of an adsorbate by finite differences in our DFT code (166 atoms): 1,337 s on 16 vCPUs (Intel Xeon)."]}